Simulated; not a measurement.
{"formula": "C11H10CrO3", "space_group": "P2_1/m", "property": "band gap", "method": {"name": "HSE06, without phonons or spin–orbit coupling, but for the values that name the coupling", "program": "dft", "known_error": "In our tests on crystals of molecules or rare-gas atoms, HSE06's gap was 2 to 4.6 eV narrower than our G₀W₀'s and 3.8 narrower than one measured band gap, though 0.3 above one edge of absorption."}, "notes": ["Coordinates of k are in the reciprocal axes of the conventional cell."], "values": {"band_gap_eV": 4.08, "gap_type": "direct", "valence_top_at": "zone-boundary point k = (0.5, 0, −0.5)", "conduction_bottom_at": "zone-boundary point k = (0.5, 0, −0.5)", "least_direct_gap_eV": 4.08, "band_gap_with_spin_orbit_eV": 4.08}, "structure": {"cell": {"a": 5.987, "b": 12.595, "c": 6.636, "beta": 98.72}, "sites": [["Cr", "2e", 0.0681, 0.25, 0.0038], ["H", "2e", 0.3884, 0.25, 0.4048], ["H", "2e", 0.5884, 0.25, 0.0751], ["H", "4f", 0.1621, 0.5122, 0.2258], ["H", "4f", 0.2147, 0.5789, 0.8447], ["H", "4f", 0.2004, 0.0217, 0.4873], ["H", "4f", 0.4055, 0.0588, 0.3369], ["C", "2e", 0.2122, 0.25, 0.3366], ["C", "2e", 0.7613, 0.25, 0.1512], ["C", "2e", 0.8719, 0.25, 0.7654], ["C", "4f", 0.1015, 0.1519, 0.289], ["C", "4f", 0.1274, 0.6528, 0.8028], ["C", "4f", 0.2244, 0.0494, 0.336], ["C", "4f", 0.2425, 0.1518, 0.9032], ["O", "2e", 0.7415, 0.25, 0.6174], ["O", "4f", 0.3624, 0.0912, 0.8412]], "relaxed_in": "r²SCAN+rVV10", "starting_structure": "a measured one from the Crystallography Open Database"}, "ground_state": {"method": "r²SCAN+rVV10", "program": "dft", "energy_above_hull_meV_per_atom": 266, "band_gap_eV": 3.24, "magnetic_order": "none"}, "notes_on_the_results": {"notes": ["Spin–orbit coupling doesn't change the gap in r²SCAN on this structure, and so is taken not to change HSE06's.", "The remaining notes are on the crystal's structure and ground state.", "Its volume ends 5% smaller than in the measured structure from which it began. The calculation leaves out thermal and zero-point expansion."]}, "run_times": {"this_property": ["HSE06 single point with band energies (50 atoms, 12 k-points, bands at 6 k-points): 19 s on 16 vCPUs (AMD EPYC).", "r²SCAN single point, 2 runs (50 atoms): 8 s (20 k-points) and 13 s (80 k-points) on 16 vCPUs (AMD EPYC).", "r²SCAN single point with band energies, 3 runs (50 atoms, 20 k-points): from 7 s (bands at 10 k-points) to 26 s (bands at 79 k-points) on 16 vCPUs (AMD EPYC), summing to 43 s.", "r²SCAN+SOC single point with band energies (50 atoms, 20 k-points, with a search for the band edges over many further k-points): 30 s on 16 vCPUs (AMD EPYC).", "Together these used 30 vCPU-minutes.", "Of these, the runs added for a study of the band edges with spin–orbit coupling (methods run: r²SCAN, r²SCAN+SOC) used 25 vCPU-minutes.", "A calculation may also rest on runs that weren't added for it."]}}